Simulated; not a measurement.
{"formula": "ScFeCo4", "space_group": "F-43m", "property": "electric field gradients and quadrupole couplings", "method": {"name": "r²SCAN", "program": "dft", "known_error": "In our tests on 74 crystals, none a known magnet or with a U, 83 quadrupole couplings lay typically 10% from the measured ones, but small ones can be far off, and in four salts with nearly degenerate d orbitals Fe's Mössbauer splittings were mostly 1.6 to 3 times too large."}, "notes": ["The gradients are for atoms at rest. Vzz is the tensor's principal value of largest size. A coupling is the size of eQVzz/h, for the isotope's tabulated quadrupole moment Q (Stone, IAEA, INDC(NDS)-0833, 2021).", "The gradients are those of the magnetic state, whose order, uneven filling of the orbitals or slight distortion can give a site a gradient or an asymmetry that the structure's symmetry forbids. Where it makes a site's atoms differ, the largest is given. An NQR line leaves out the hyperfine field of that order, which would split it.", "The remaining notes are on the crystal's structure and ground state.", "r²SCAN puts the magnetic metals Cr, Fe and Co too low in energy beside many of their compounds, so one that has been made can seem unstable, most of all where that element is among its competing phases.", "r²SCAN can give a metal moments that are too large, or that the real one lacks, and can choose the wrong order."], "structure": {"cell": {"a": 6.719}, "sites": [["Sc", "4a", 0, 0, 0], ["Fe", "4c", 0.25, 0.25, 0.25], ["Co", "16e", 0.6246, 0.6246, 0.6246]], "relaxed_in": "r²SCAN", "starting_structure": "a calculated one from the Alexandria database"}, "values": {"sites": {"Sc": {"Vzz_1e21_V_per_m2": 0.0}, "Fe": {"Vzz_1e21_V_per_m2": 0.0}, "Co": {"Vzz_1e21_V_per_m2": -5.87, "asymmetry": 0.0, "Vzz_axis": "along ⟨111⟩", "isotope": "59Co", "quadrupole_coupling_size_MHz": 59.7, "highest_NQR_line_MHz": 12.8}}}, "ground_state": {"method": "r²SCAN", "program": "dft", "energy_above_hull_meV_per_atom": 69, "magnetic_order": "ferromagnetic"}, "notes_on_the_results": {"notes": ["Among the atoms of Co, Vzz lies along 4 different directions.", "By Löwdin's projections, Co's d orbitals hold 7.80 electrons, and dxy + dx²−y² − (dxz + dyz)/2 − dz² is +0.01, with z along the axis of Vzz. These counts move charge from anions to cations, so they compare only between sites with like neighbours, and to about 0.03 electron. A positive imbalance makes Vzz more positive, but uneven p orbitals, which aren't counted, often outweigh it."]}, "run_times": {"this_property": ["r²SCAN single point with electric field gradients, 2 runs (6 atoms, spin-polarised): 70 s (14×14×14 k-mesh) and 1.9 min (17×17×17 k-mesh) on 4 vCPUs (AMD EPYC).", "r²SCAN single point (6 atoms, 11×11×11 k-mesh, spin-polarised): 48 s on 4 vCPUs (AMD EPYC).", "Together these used 15 vCPU-minutes."]}}